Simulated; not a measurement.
{"formula": "CaV2O6", "space_group": "Pmn2_1", "property": "Bader charges", "method": {"name": "r²SCAN, with Bader's analysis of the density", "program": "our DFT code", "known_error": "In our tests on over 100 crystals, our DFT code's and VASP's mean charges of an element differed by 0.01 e in the median, and by about 0.3 e at most, in perchlorates, where our DFT code's match a calculation with all the electrons."}, "notes": ["Sites are numbered by element in the order of the structure's list, and are given only where an element's atoms differ by 0.05 e or more.", "A Bader charge is not an oxidation state: in a salt it's usually smaller, and in an alloy it also counts how the atoms share the space.", "Our own script averages the atoms' charges, and gives any maximum of the density on a bond between two like atoms of a non-metal or metalloid to those atoms.", "The remaining notes are on the crystal's structure and ground state.", "In our tests on thirteen oxides of pentavalent V, the gap in r²SCAN was from 13% narrower than the measured one to 30% wider, and more often wider."], "structure": {"cell": {"a": 6.465, "b": 6.108, "c": 6.136}, "sites": [["Ca", "2a", 0, 0.1577, 0], ["V", "4b", 0.2493, 0.7, 0.0089], ["O", "2a", 0, 0.2473, 0.6306], ["O", "2a", 0, 0.7733, 0.1224], ["O", "4b", 0.2429, 0.1303, 0.2984], ["O", "4b", 0.242, 0.45, 0.9119]], "relaxed_in": "r²SCAN", "starting_structure": "a calculated one from the Alexandria database"}, "values": {"mean_charges_e": {"Ca": 1.66, "V": 2.26, "O": -1.03}, "charges_of_unlike_sites_e": {"O1": -1.13, "O2": -1.11, "O3": -1.0, "O4": -0.97}, "mean_basin_volumes_Å3": {"Ca": 12.1, "V": 7.3, "O": 15.5}}, "ground_state": {"method": "r²SCAN", "program": "our DFT code", "energy_above_hull_meV_per_atom": 72, "magnetic_order": "none"}, "notes_on_the_results": {"notes": ["The remaining notes are on the crystal's structure and ground state.", "The crystal lies 72 meV per atom above another structure of this formula, one from the Materials Project in space group C2/m."]}, "run_times": {"this_property": ["Our DFT code, r²SCAN single point with Bader charges (18 atoms, 150 k-points): 39 s on 4 vCPUs (AMD EPYC)."]}}